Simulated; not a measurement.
{"material": "amorphous As₄₂Ge₂₃Te₃₅", "nominal_atomic_percent": {"As": 42.0, "Ge": 23.0, "Te": 35.0}, "how_its_cells_were_made": "A learned potential (a NEP) cooled 6 melts of about 100 atoms (starting temperature 1200 K) at 0.7 K/ps, under 0.3 GPa, and another, PET-MAD, annealed them. VASP, in r²SCAN+rVV10 without spin, then relaxed each glass's atoms and volume at 0 K. The melts were cooled under a load, which was chosen to bring six trial glasses near their measured densities. So fast a quench leaves more disorder than a real glass has, and the composition may really crystallise or unmix.", "cells": 6, "density": {"method": "The volume that VASP's r²SCAN+rVV10 gave after the learned potential's quench.", "known_error": "It was about 4% under the measured density in 32 chalcogenide glasses and films.", "g_per_cm3": 5.16}, "thermal_conductivity": {"method": "Calculated by the harmonic theory of Allen and Feldman, in r²SCAN+rVV10 without spin, by our plane-wave PAW DFT code. That relaxed each cell's atoms again at its volume, to 0.003 eV/Å, and found its force constants by perturbation theory, at 300 eV and Γ. They were interpolated to 4×4×4 wavevectors. The long-ranged forces of the Born charges are left out in every cell, and the levels there are smeared by 0.05 eV. A mode's diffusivity sums its couplings to the others by the heat flux, and we gave that sum's delta function a Gaussian's standard deviation of 0.37 to 0.39 meV, which is four spacings of the lower half of the modes. The modes have Bose–Einstein statistics, and the structure is frozen at every temperature. Anharmonicity, the long free paths of sound waves, any electrons' heat and a film's interfaces are left out.", "known_error": "It usually reads low, and it failed its check on changes. For about 35 chalcogenide glasses and films at room temperature, it gave a median of about 0.75 of the measured value, and 0.6 to 1.15 for eight in ten. Most bulk selenides read about 0.7, as did Ge₂Sb₂Te₅, the best-measured film, while one laboratory's films and two Te-rich glasses mostly read high. It followed the changes among bulk Ge–Ga–Se glasses, but among like tellurides it did worse than assuming none. Other temperatures are unchecked, and many such glasses soften or crystallise below 600 K.", "numerical_tests": "In tests on about ten chalcogenide cells, another k-point moved the value at 300 K by up to 4%, and the recommended 500 eV by about 1% at most. Leaving out the Born charges' forces lowered it by 2 to 6%. VASP's force constants, with our own sum, gave 7% more in one cell. Twice the atoms moved GeSe₂'s by −1 ± 3%.", "at_300_k_w_per_m_k": 0.146, "its_standard_error_over_the_cells": 0.003, "by_cell_at_300_k_w_per_m_k": {"1": 0.156, "2": 0.152, "3": 0.147, "4": 0.145, "5": 0.143, "6": 0.133}, "thermal_diffusivity_at_300_k_mm2_per_s": 0.11, "by_temperature_w_per_m_k": {"100 K": 0.134, "150 K": 0.141, "200 K": 0.144, "250 K": 0.145, "300 K": 0.146, "400 K": 0.147, "500 K": 0.147, "600 K": 0.147}, "notes_on_the_results": {"cautions": ["Cell 5: Its response to a field was very uneven, or off by over 10% by the program's estimate, so it was run again without the field."]}}, "minimum_thermal_conductivity": {"method": "Cahill and Pohl's formula, for comparison, with the speeds of sound from Voigt's averages of VASP's r²SCAN+rVV10 elastic constants. For those a learned potential proposed how the ions follow a strain.", "known_error": "It reads high. For about 35 chalcogenides, the value at 300 K was a median 1.3 times the measured one, and 1.1 to 2.1 for eight in ten. Such cells' Young's moduli average about 14% under the measured ones, so the speeds are probably a little low.", "longitudinal_and_transverse_speeds_km_per_s": [2.53, 1.39], "at_300_k_w_per_m_k": 0.3, "at_high_temperature_w_per_m_k": 0.31}, "thermodynamics": {"method": "Our harmonic sums over the same r²SCAN+rVV10 modes of our DFT code, at constant volume.", "known_error": "They weren't checked against measurements. They leave out anharmonicity, expansion, the glass transition and the configurational entropy.", "heat_capacity_j_per_g_k": {"100 K": 0.195, "150 K": 0.229, "200 K": 0.244, "250 K": 0.253, "300 K": 0.257, "400 K": 0.262, "500 K": 0.264, "600 K": 0.266}, "vibrational_entropy_at_300_k_j_per_k_and_mole_of_atoms": 42.3, "zero_point_energy_mev_per_atom": 24.6}, "vibrations": {"method": "Our sums over the same harmonic r²SCAN+rVV10 modes and Allen–Feldman diffusivities of our DFT code, with the cells pooled. A participation ratio is 1 where all atoms share a mode's energy equally.", "known_error": "They weren't checked against measurements. In four cells of various glasses, VASP's wavenumbers agreed within about 5 cm⁻¹ (root mean square). So small a cell describes the lowest band poorly, and overstates a localised mode's participation ratio.", "columns": ["per cent of the modes", "their mean diffusivity in mm²/s", "per cent of the conductivity at 300 K", "their mean participation ratio at Γ"], "by_wavenumber_per_cm": {"0 to 20": [1.9, 0.546, 10.0, 0.34], "20 to 40": [8.9, 0.296, 25.1, 0.37], "40 to 60": [11.6, 0.213, 23.4, 0.41], "60 to 80": [12.2, 0.156, 17.9, 0.45], "80 to 100": [9.9, 0.108, 10.1, 0.43], "100 to 120": [6.6, 0.065, 4.0, 0.32], "120 to 140": [4.3, 0.028, 1.1, 0.16], "140 to 160": [4.5, 0.025, 1.0, 0.14], "160 to 180": [4.9, 0.017, 0.7, 0.11], "180 to 200": [6.9, 0.022, 1.3, 0.14], "200 to 220": [9.8, 0.028, 2.4, 0.19], "220 to 240": [9.4, 0.024, 1.9, 0.16], "240 to 260": [6.6, 0.017, 1.0, 0.11], "260 to 280": [2.2, 0.005, 0.1, 0.04], "280 to 300": [0.2, 0.0, 0.0, 0.03]}}, "run_times": ["r²SCAN+rVV10 relaxation, perturbation theory and Allen–Feldman sums in our DFT code, 6 runs (100 atoms): 950 to 1,164 s each on 16 vCPUs (AMD EPYC).", "r²SCAN+rVV10 relaxation, perturbation theory with a field and Allen–Feldman sums in our DFT code (100 atoms): 1,461 s on 16 vCPUs (AMD EPYC)."]}